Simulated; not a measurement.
{"formula": "Ta2Te", "space_group": "P4/nmm", "property": "phonon spectrum", "method": {"name": "harmonic phonons by finite displacements in r²SCAN+rVV10", "program": "The DFT code for the forces and phonopy 4.13 for the interpolation, with our own scripts for the force constants and sums", "known_error": "In our tests on crystals that r²SCAN makes metals without moments, the entropy at 298 K was typically 2% from the measured one and at worst 13% too low (13 crystals), the highest optical frequency at Γ, without any longitudinal shift, typically 4% and at worst 14% (14), and the zone's boundary wasn't tested."}, "notes": ["The force constants are from frozen waves at 12 distinct wavevectors, on a superlattice that is at least 13 Å across. The softest waves were calculated again with more k-points.", "The electrons are smeared by 0.15 eV, which weakens any anomaly that comes from the Fermi surface.", "The sums over the modes are given whether or not the crystal survives to each temperature, and leave out anharmonicity, thermal expansion and the electrons' part.", "The k-points can move a metal's low modes far: in our tests a denser mesh raised one by half in one metal, and made a large imaginary one real in another.", "An instability that the Fermi surface causes between the calculated wavevectors could be missed, as could a weak one to a uniform strain.", "The Debye temperature is that of a Debye spectrum with the same mean frequency, and can lie far from the usual one, which rests on the sound waves.", "The dispersion's lines are in the reciprocal axes of the conventional cell, and run from Γ up to the wave that doubles the primitive cell. A point with * is interpolated, which is least sure for the lowest branches, and can make a real mode imaginary.", "The values leave out spin–orbit coupling."], "structure": {"origin_choice": 2, "cell": {"a": 3.447, "c": 10.876}, "sites": [["Ta", "2c", 0.25, 0.25, 0.0704], ["Ta", "2c", 0.25, 0.25, 0.7891], ["Te", "2c", 0.25, 0.25, 0.3513]], "relaxed_in": "r²SCAN+rVV10", "starting_structure": "a calculated one, made by putting other elements into a structure from the Materials Project or the Crystallography Open Database and relaxing it with the learned potential PET-OMat"}, "values": {"has_imaginary_modes": false, "highest_frequency_cm-1": 188, "optical_frequencies_at_gamma_cm-1": [26, 26, 73, 73, 96, 129, 129, 132, 132, 148, 149, 149, 155, 175, 184], "frequencies_at_zone_boundary_cm-1": {"Z": [10, 10, 23, 23, 24, 75, 75, 90, 131, 131, 131, 131, 142, 149, 149, 156, 173, 185], "X": [66, 66, 91, 91, 95, 95, 119, 119, 124, 124, 145, 145, 146, 146, 172, 172, 186, 186], "R": [67, 67, 91, 91, 95, 95, 120, 120, 125, 125, 144, 144, 145, 145, 172, 172, 186, 186], "M": [96, 96, 98, 98, 108, 108, 140, 140, 142, 142, 149, 149, 163, 163, 169, 169, 170, 170], "A": [97, 97, 98, 98, 109, 109, 140, 140, 144, 144, 150, 150, 162, 162, 170, 170, 170, 170]}, "dispersion_cm-1": {"(ζ, 0, 0)": {"ζ = 0": [0, 0, 0, 26, 26, 73, 73, 97, 129, 129, 133, 133, 148, 149, 149, 155, 175, 184], "ζ = 1/8*": [12, 31, 44, 46, 48, 78, 84, 98, 132, 134, 135, 138, 151, 151, 153, 153, 174, 185], "ζ = 1/4": [35, 55, 60, 72, 80, 85, 99, 120, 132, 138, 140, 143, 144, 152, 153, 164, 178, 187], "ζ = 3/8*": [57, 61, 77, 91, 93, 96, 108, 124, 131, 138, 140, 140, 144, 149, 162, 173, 184, 188], "ζ = 1/2": [66, 66, 91, 91, 95, 95, 119, 119, 124, 124, 145, 145, 146, 146, 172, 172, 186, 186]}, "(ζ, ζ, 0)": {"ζ = 0": [0, 0, 0, 26, 26, 73, 73, 97, 129, 129, 133, 133, 148, 149, 149, 155, 175, 184], "ζ = 1/8*": [23, 38, 53, 58, 65, 79, 89, 107, 129, 137, 140, 140, 146, 151, 154, 159, 174, 186], "ζ = 1/4": [63, 66, 67, 75, 109, 110, 114, 123, 127, 129, 142, 147, 150, 156, 156, 169, 180, 184], "ζ = 3/8*": [86, 87, 90, 90, 119, 123, 125, 126, 133, 141, 147, 151, 153, 162, 165, 171, 176, 180], "ζ = 1/2": [96, 96, 98, 98, 108, 108, 140, 140, 142, 142, 149, 149, 163, 163, 169, 169, 170, 170]}, "(0, 0, ζ)": {"ζ = 0": [0, 0, 0, 26, 26, 73, 73, 97, 129, 129, 133, 133, 148, 149, 149, 155, 175, 184], "ζ = 1/8*": [4, 4, 8, 26, 26, 73, 73, 96, 129, 129, 132, 132, 147, 149, 149, 155, 175, 185], "ζ = 1/4*": [7, 7, 16, 25, 25, 74, 74, 94, 130, 130, 132, 132, 145, 149, 149, 156, 174, 185], "ζ = 3/8*": [9, 9, 21, 24, 24, 75, 75, 91, 130, 130, 131, 131, 143, 149, 149, 156, 173, 185], "ζ = 1/2": [10, 10, 23, 23, 24, 75, 75, 90, 131, 131, 131, 131, 142, 149, 149, 156, 173, 185]}}, "density_of_states": {"bin_width_cm-1": 10, "percent_of_modes": [0, 0, 1, 1, 1, 4, 4, 5, 5, 5, 5, 6, 9, 11, 13, 10, 5, 7, 8]}, "mean_frequency_cm-1": 125, "mean_frequency_by_element_cm-1": {"Ta": 129, "Te": 119}, "debye_temperature_of_the_mean_frequency_K": 241, "widest_gap_cm-1": 0, "zero_point_energy_meV_per_atom": 23.3, "vibrational_free_energy_meV_per_atom": {"50 K": 23, "100 K": 17, "200 K": -7, "298 K": -43, "600 K": -196, "1000 K": -460}, "vibrational_entropy_J_per_K_mol_atoms": {"50 K": 5.0, "100 K": 15.3, "200 K": 30.1, "298 K": 39.6, "600 K": 56.7, "1000 K": 69.4}, "isochoric_heat_capacity_J_per_K_mol_atoms": {"50 K": 10.0, "100 K": 18.9, "200 K": 23.2, "298 K": 24.1, "600 K": 24.7, "1000 K": 24.9}, "isochoric_specific_heat_at_298_K_J_per_g_K": 0.148, "mean_on_site_force_constant_N_per_m": {"Ta": 195, "Te": 116}, "rms_displacement_along_one_axis_at_298_K_Å": {"Ta": 0.076, "Te": 0.088}, "rms_displacement_along_one_axis_at_0_K_Å": {"Ta": 0.03, "Te": 0.036}, "rms_displacement_by_axis_at_298_K_Å": {"Ta": {"c": 0.089, "perpendicular to c": 0.068}, "Te": {"c": 0.099, "perpendicular to c": 0.082}}}, "ground_state": {"method": "r²SCAN+rVV10", "program": "dft", "energy_above_hull_meV_per_atom": 2, "magnetic_order": "none"}, "notes_on_the_results": {"notes": ["The zone's boundary is listed only where a wave doubles the cell. The softest mode there has 75% of its kinetic energy on Ta and 25% on Te, and moves the atoms mostly perpendicular to c.", "The spectrum has no gap wider than 6 cm⁻¹."]}, "run_times": {"this_property": ["r²SCAN+rVV10 single point (6 atoms, 1,024 k-points): 27 s on 4 vCPUs (Intel Xeon).", "r²SCAN+rVV10 single point, 43 runs: from 7 s (6 atoms, 2,304 k-points) to 2.4 min (24 atoms, 256 k-points) on 16 vCPUs, summing to 42 min.", "phonopy, phonon spectrum and thermal properties from given force constants (6 atoms): 2 s on 4 vCPUs (AMD EPYC).", "phonopy, phonon density of states from given force constants (6 atoms): 2 s on 4 vCPUs (AMD EPYC).", "phonopy, phonon dispersion from given force constants (6 atoms): 2 s on 4 vCPUs (AMD EPYC).", "Together these used 11 vCPU-hours."]}}